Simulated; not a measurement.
{"formula": "Y3Rh9Sn3As2", "space_group": "P-62m", "property": "optical response and colour of a metal", "method": {"name": "r²SCAN", "program": "dft", "known_error": "In our tests on 21 metals, its reflectance near 633 nm missed the measured one by 4 percentage points in the median, but by 19 to 28 in copper, TiN and AuAl₂, and in an earlier test by 38 in VN."}, "notes": ["The spectrum is that of independent particles, without local fields or spin–orbit coupling. The free electrons' damping isn't calculated, but taken as 0.1 eV. The transitions between bands are smeared by 0.1 eV, and their lifetimes, which would smooth peaks and dips, are left out.", "A reflectance is a flat surface's at normal incidence, and the colour is that of its mirror reflection in daylight. They and ε are means over polarisations. The film is free-standing and has that mean ε, and the sunlight is AM1.5G. The sphere is far smaller than the wavelength, and a value for a range is a mean over photon energy.", "The lowest plasmon is taken as the first energy at which ε₁ rises through zero with an ε₂ under 2, or under 5 if that zero is sharp. The strongest peak of energy loss can lie far higher. Over 8 eV ε₁ often grazes zero, so the plasmon can be many eV wide, and another zero could have counted. Its energy hasn't been tested against measurement."], "structure": {"cell": {"a": 9.668, "c": 3.629}, "sites": [["Y", "3f", 0.3958, 0, 0], ["Rh", "3g", 0.1643, 0, 0.5], ["Rh", "6k", 0.1803, 0.7013, 0.5], ["Sn", "3f", 0.7624, 0, 0], ["As", "2c", "1/3", "2/3", 0]], "relaxed_in": "r²SCAN", "starting_structure": "a guess, made by putting other elements into another crystal's structure, and relaxing or resizing it with learned potentials"}, "values": {"unscreened_plasma_energy_of_free_electrons_eV": 3.32, "least_unscreened_plasma_energy_over_polarisations_eV": 1.93, "polarisation_of_plasmon_and_onset": "along c", "lowest_plasmon_eV": 17.72, "interband_onset_eV": null, "reflectance_percent": {"450 nm": 48, "550 nm": 50, "633 nm": 54, "650 nm": 55}, "permittivity_at_633_nm": {"ε1": 0.6, "ε2": 18}, "interband_ε2": {"0.5 eV": 50, "0.75 eV": 33, "1 eV": 33, "1.25 eV": 30, "1.5 eV": 24, "2 eV": 18, "3 eV": 14, "5 eV": 8.8}, "colour_CIELAB": {"L*": 76, "a*": 2, "b*": 2, "C*": 2}, "sunlight_absorbed_by_an_opaque_piece_percent": 44, "daylight_through_a_10_nm_film_percent": 26, "width_of_hyperbolic_range_eV": 0.0, "absorption_of_a_small_sphere_in_water_um2_per_um3": {"400 to 700 nm": 15, "700 to 1350 nm": 4.5}, "mean_interband_ε2_from_800_to_2500_nm": 32}, "ground_state": {"method": "r²SCAN", "program": "dft", "energy_above_hull_meV_per_atom": 0, "magnetic_order": "none"}, "notes_on_the_results": {"notes": ["The free electrons' plasma energy is 3.32 eV (1.9 across c and 5.1 along c). The plasmon is given for light polarised along c, where the crystal conducts best. That polarisation's ε₁ first rises through zero at 2.90 eV, but with an ε₂ of 11 that is too damped to count as a plasmon. The lowest zero that is sharp, or has little loss, is the plasmon at 17.72 eV.", "For light polarised along c, the ε₂ of the transitions between bands is already over 1 at 0.3 eV, the lowest energy that is looked at, so no onset is given. A clear window, in which it stays under 1 just above the plasmon, is looked for only where the plasmon lies under 5 eV.", "At 633 nm, by axis, ε is 4.6 + 20i across c and −7.4 + 15i along c. Depending on the polarisation, it reflects 50% across c and 61% along c, a contrast of 11 points.", "The absorption of a small sphere of it in water has no strong, clear peak between 0.5 and 5 eV, but rises to 53 μm² per μm³ by 5 eV. The sphere's plasmon needs ε₁ near −3.5 and a small ε₂.", "From 0.57 eV to 2.89 eV, ε₁ is negative for one polarisation and positive for another, and that is the widest of several such stretches. But to count as hyperbolic it has to be larger in size than ε₂ in both, and no such range is 0.05 eV wide. Within that stretch it comes nearest at 1.56 eV, where ε is 11 + 21i across c and −18 + 28i along c."]}, "run_times": {"this_property": ["r²SCAN single point with independent-particle optics (17 atoms, 300 k-points, 279 bands, k·p interpolation between the k-points): 4.3 min on 4 vCPUs (AMD EPYC)."]}}